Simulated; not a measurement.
{"formula": "NiZnGa4", "space_group": "I4/mcm", "property": "orbital make-up of the electronic states", "method": {"name": "r²SCAN, with Löwdin's projections of the states", "program": "our DFT code", "known_error": "In our tests on 61 crystals, our DFT code and VASP agreed within 0.05 eV on a centre and 1 point on a share nine times in ten, but another choice of orbitals often changes a share by 10 to 60% of itself, and typically moves a centre by 0.1 eV, or by 0.3 for an early metal's d and 0.7 for a metal's p."}, "notes": ["Our DFT code projects the states on free atoms' orbitals, made orthogonal by Löwdin's method, and our own script averages over energy, so counts and shares are approximate.", "A shell's centre is the mean energy of the middle 80% of its filled states, over all its element's atoms, and its marks are the means around their 10% and 90% points. Its count includes its share of the bonds, so a formally empty shell has one too.", "In our tests against measurement (in arXiv:1505.05245 and arXiv:2007.11150), r²SCAN put the d states of Zn and Cd 1.6 to 3.2 eV too high.", "Energies are from the Fermi level, and states are counted down to −12 eV, or −17 for Zn 3d, Ga 4s and Ga 4p. A shell may have gaps between its marks, so its centre is a mean and needn't be a level. Weight in a distant band can pull a mark far out, and the centre too.", "Densities of states are of both spins, and are converged to about 5%, except beside narrow peaks and in dips. Those at the Fermi level are averaged over about 0.1 eV, so beside a steep edge they take in its tail.", "The rest of the states lies in shells that aren't named, such as most elements' outer s, or in no orbital, as between the atoms. Most metals' empty p shells aren't projected on, so their neighbours' counts and shares take in part of that weight."], "structure": {"cell": {"a": 6.127, "c": 9.75}, "sites": [["Ni", "4a", 0, 0, 0.25], ["Zn", "4c", 0, 0, 0], ["Ga", "16l", 0.1534, 0.6534, 0.1412]], "relaxed_in": "r²SCAN", "starting_structure": "a calculated one from the Alexandria database"}, "values": {"filled_shells": {"Ni 3d": {"electrons_per_atom": 8.9, "centre_eV": -2.33, "lower_mark_eV": -3.7, "upper_mark_eV": -1.2}, "Zn 3d": {"electrons_per_atom": 9.9, "centre_eV": -7.82, "lower_mark_eV": -8.1, "upper_mark_eV": -7.3}, "Ga 4s": {"electrons_per_atom": 1.2, "centre_eV": -6.15, "lower_mark_eV": -10.4, "upper_mark_eV": -1.6}, "Ga 4p": {"electrons_per_atom": 2.2, "centre_eV": -4.1, "lower_mark_eV": -9.1, "upper_mark_eV": -0.7}}, "states_at_the_fermi_level_per_eV_per_atom": 0.32, "mean_states_per_eV_per_atom_in_ranges_from_the_fermi_level": {"−1.5 to 0 eV": 0.44, "−0.3 to 0 eV": 0.33, "0 to 0.3 eV": 0.33, "0 to 1.5 eV": 0.25}, "shares_at_the_fermi_level_percent": {"Ga 4p": 56, "Ni 3d": 17, "Ga 4s": 17, "Zn 3d": 1, "the rest": 9}, "states_at_the_fermi_level_per_eV_per_atom_of_its_element": {"Ni 3d": 0.32, "Zn 3d": 0.018, "Ga 4s": 0.081, "Ga 4p": 0.27}}, "ground_state": {"method": "r²SCAN", "program": "our DFT code", "energy_above_hull_meV_per_atom": 34, "magnetic_order": "none"}, "notes_on_the_results": {"notes": ["Within 1.5 eV of the Fermi level the density of states, per eV and atom and averaged over about 0.1 eV, is highest (0.74) at the lower end of that range. Within 1.5 eV of the Fermi level it is lowest (0.16) at +0.70 eV."]}, "run_times": {"this_property": ["Our DFT code, r²SCAN single point with density of states (12 atoms, 7×7×7 k-mesh, 14×14×14 k-mesh for the density of states): 23 s on 16 vCPUs (AMD EPYC)."]}}